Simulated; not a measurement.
{"material": "amorphous SiO₂/largely crystalline HfO₂ with an oxide layer of Ti, at 10.9×10¹⁴ cations/cm²", "family": "thinner and thicker dipole layers between amorphous silica and largely crystalline hafnia", "design": {"dopant": "Ti", "codopant": null, "share": 50, "cations": 12}, "added_cations_1e14_per_cm2": {"Ti": 10.88}, "method": "Learned potentials made this structure. NEP89 quenched the two films, and PET-MAD relaxed them, and then, with every mass set to 25 u, melted the middle of the stack at 5000 K, held it at 3200 K for 4.5 ps, cooled it to 1400 K in 9 ps and then to 100 K, and relaxed it. r²SCAN at 500 eV (PAW, Γ point, dipole correction) then relaxed it for up to 12 steps, towards 0.12 eV/Å. Atoms tagged 0 stayed where the potentials put them, and those tagged 2 moved as one body. The undoped stacks' and crystalline oxides' values were calculated beforehand in the DFT code, with the same PAW files. A threshold shift is the vacuum step of a blank, which is the same stack with a layer of HfO₂, less this stack's. The blank's layer has as many cations as this one. What HSE06 adds to the blank is taken from a blank with eight. No cell was tested for whether bonds still join the silica to the hafnia.", "check_against_measurements": "At this dose the method failed its check. With La, Al and Y, mean shifts from the blank were 0.37 V off, where predicting no shift gives 0.29, though the three came out in the measured order. From the stack with no layer, which wasn't the check's zero, they were 0.20 V off. The measured values were interpolated or scaled from other doses, and the other elements and quantities are unchecked at this one. Measured with Ti alone, in other stacks: about +0.25 V for 1 nm of its oxide (Maeng et al., Applied Physics Letters 96, 082905, 2010).", "limits": "There is no silicon channel, gate metal or fixed charge, and the layer was put at the interface by hand. The potentials have no explicit long-range electrostatics. PET-MAD's energies favour large dipoles more than r²SCAN's do, so it probably exaggerates differences between layers. The slab's free faces can set its gap. The melt's height is fixed by an assumed volume for each oxide, which the added thickness mostly repeats.", "note": "This is one small glass. Its step scatters from glass to glass by 0.6 to 1.2 V, depending on the layer, so only the mean of many is a prediction. A state's shares are as the DFT code divides it among the atoms, and another division would give other shares.", "zero_of_the_shifts": "The blank only adds HfO₂ to HfO₂, which should shift nothing, yet its vacuum step lies 0.41 ± 0.05 V from that of the stack with no layer, for an unknown cause. So the zero of these shifts is unsure by about that much, and those from the blank were mostly more negative than the measured ones. This layer's mean shift is negative from the blank and positive from the stack with no layer, so the calculation doesn't show which way it moves a threshold.", "threshold_shift_of_all_cells_V": {"mean": -0.198, "standard_error": 0.073, "cells": 126, "mean_from_the_stack_with_no_layer": 0.211}, "r2SCAN": {"vacuum_step_hafnia_less_silica_eV": -2.12, "slab_gap_eV": 2.99, "highest_filled_state_shares": {"Si": 0.01, "O": 0.94, "Hf": 0.0, "Ti": 0.04}, "lowest_empty_state_shares": {"Si": 0.0, "O": 0.21, "Hf": 0.03, "Ti": 0.76}, "threshold_shift_V": -0.025, "largest_force_left_eV_per_angstrom": 0.107, "dopants": {"Ti": {"effective_coordination_number": 4.4, "oxygen_bond_angstrom": 1.874, "share_of_its_oxygens_on_Si": 0.32, "share_of_its_oxygens_on_Hf": 0.56}}, "Si_O_Si_bridges": 42, "oxygens_on_one_Si": 12, "O_O_bonds": 0}, "structure_from_the_learned_potentials": {"cell_angstrom": [10.5, 10.5, 30.0], "elements": "Si O O Si O O Si O O O O O O O O O O O Si Si O Si O O O O Si Si O O Si O O Si Si O Si O Si Si O O O O Si Si O O O O O O O Si Si O O O Si Si Si O O Si O O O Si O O O Si O Hf Hf O Hf O O O Hf O O Hf O O O O O O Hf Hf Hf O O O O Hf O Hf Hf O O Hf Hf O O Hf O Hf Hf O Hf O Hf O Hf O O O O O Hf O O Hf O O O Hf O O O O O O O O O O O Hf O Hf Ti O Ti O Ti Ti O O O O Ti O O Ti O O Ti O Ti Ti O O O O O O O O Ti Ti Ti O O O O O", "tags": "110110010111001001101111011001000100010100000111100100100011011010001010111222122112212221121211222211121221122221121111221122121121211221221112111111111111111111111111111111111111", "positions_angstrom": [[5.291, 9.543, 10.963], [3.477, 6.861, 9.656], [6.627, 9.704, 5.406], [8.494, 1.887, 14.381], [7.473, 6.196, 12.396], [6.718, 4.893, 7.6], [4.509, 2.993, 8.313], [5.885, 2.926, 9.16], [7.6, 8.615, 7.698], [10.105, 2.969, 10.846], [5.356, 5.658, 11.028], [6.561, 9.55, 9.97], [5.556, 5.339, 5.263], [1.045, 4.351, 5.924], [4.077, 10.05, 9.992], [8.348, 3.036, 8.264], [1.243, 9.675, 5.537], [7.587, 4.622, 10.21], [1.046, 2.364, 14.701], [0.204, 8.68, 6.314], [4.776, 8.128, 11.545], [6.432, 10.057, 13.61], [2.335, 1.408, 14.91], [0.466, 7.188, 10.134], [4.457, 6.346, 7.383], [7.721, 0.553, 13.864], [4.112, 6.693, 11.143], [7.862, 9.688, 6.483], [9.864, 2.401, 6.227], [1.475, 4.635, 10.404], [4.021, 10.445, 8.423], [7.293, 3.114, 5.815], [2.915, 6.08, 5.29], [0.996, 3.172, 9.934], [3.371, 5.82, 8.445], [4.822, 3.277, 6.734], [7.117, 3.914, 8.844], [1.209, 9.669, 10.246], [1.555, 5.878, 6.179], [6.944, 5.932, 10.904], [3.652, 4.265, 8.863], [3.831, 10.454, 5.302], [1.917, 5.953, 7.761], [3.85, 1.557, 8.512], [6.113, 4.17, 6.262], [10.078, 3.558, 12.361], [7.293, 7.109, 9.862], [9.03, 8.13, 13.199], [5.235, 10.204, 14.748], [1.891, 1.73, 6.156], [5.171, 9.845, 7.441], [1.853, 1.908, 10.551], [8.015, 0.734, 6.972], [0.844, 2.901, 6.66], [7.727, 7.28, 13.566], [9.223, 9.119, 5.805], [2.683, 10.059, 7.587], [0.941, 3.118, 8.273], [0.173, 8.656, 9.523], [7.666, 8.577, 9.323], [2.395, 0.167, 6.101], [4.873, 5.611, 19.208], [6.613, 8.46, 13.554], [8.362, 2.306, 6.793], [10.262, 5.152, 12.388], [4.749, 7.971, 5.384], [0.517, 7.113, 5.922], [4.431, 6.442, 5.768], [9.12, 9.036, 9.854], [0.293, 8.938, 7.921], [8.794, 2.939, 13.193], [5.069, 9.499, 5.842], [8.841, 7.432, 17.356], [6.067, 2.225, 20.48], [8.98, 0.301, 19.477], [3.614, 9.225, 22.918], [4.731, 7.477, 23.206], [6.096, 0.474, 24.679], [1.982, 2.997, 18.755], [3.612, 5.731, 22.918], [4.729, 0.476, 23.204], [3.314, 4.311, 17.303], [7.434, 0.66, 20.639], [7.394, 9.22, 24.307], [3.614, 2.228, 22.916], [4.966, 7.503, 21.023], [8.864, 5.723, 22.918], [6.14, 2.22, 22.72], [8.538, 0.47, 24.729], [5.965, 7.435, 17.056], [8.944, 7.455, 19.444], [2.146, 9.224, 24.311], [1.156, 2.237, 20.574], [3.29, 3.978, 24.73], [1.036, 7.559, 12.901], [7.731, 5.726, 18.918], [8.538, 3.968, 24.728], [4.728, 3.979, 23.204], [8.543, 7.472, 24.735], [7.391, 2.219, 24.305], [3.854, 7.36, 19.195], [4.986, 9.078, 18.945], [3.349, 7.759, 17.247], [2.143, 2.226, 24.306], [1.115, 5.767, 20.653], [0.847, 3.976, 24.68], [8.865, 9.22, 22.918], [1.15, 9.365, 20.659], [9.999, 2.128, 19.24], [9.982, 7.472, 23.21], [9.978, 3.971, 23.205], [0.894, 9.215, 22.727], [7.394, 5.721, 24.307], [3.899, 5.938, 15.117], [6.224, 9.303, 20.576], [3.295, 7.478, 24.737], [3.046, 1.982, 17.118], [7.381, 9.39, 16.056], [7.382, 2.738, 18.669], [7.453, 3.95, 20.834], [6.142, 9.218, 22.723], [6.102, 7.472, 24.68], [5.469, 9.536, 16.929], [10.218, 0.434, 21.12], [6.097, 3.975, 24.678], [2.143, 5.727, 24.31], [4.576, 2.538, 18.855], [0.89, 2.22, 22.722], [4.762, 2.734, 15.956], [8.922, 4.039, 19.378], [6.141, 5.722, 22.722], [3.109, 0.0, 12.75], [0.891, 5.72, 22.724], [2.337, 3.984, 20.939], [10.291, 9.163, 19.154], [3.289, 0.478, 24.729], [8.863, 2.219, 22.914], [10.271, 7.4, 21.085], [0.852, 7.471, 24.685], [0.848, 0.476, 24.68], [5.035, 0.491, 21.078], [6.369, 5.691, 20.626], [2.351, 5.639, 19.007], [9.979, 0.47, 23.205], [3.6, 4.072, 19.495], [2.149, 0.523, 20.339], [10.321, 1.945, 17.22], [6.214, 0.79, 17.467], [1.175, 4.779, 17.545], [1.73, 0.34, 11.492], [7.689, 6.503, 14.999], [3.735, 0.133, 16.689], [9.948, 3.874, 17.483], [10.254, 4.031, 21.007], [4.624, 4.586, 16.116], [1.354, 3.24, 16.075], [7.748, 9.179, 19.079], [3.332, 10.34, 14.514], [10.338, 5.724, 19.073], [10.048, 1.702, 15.113], [0.116, 8.859, 13.583], [5.767, 10.493, 12.191], [8.988, 9.215, 16.686], [1.118, 6.131, 11.507], [0.891, 2.996, 13.255], [1.244, 0.99, 17.394], [9.107, 0.539, 17.424], [10.227, 9.103, 15.437], [7.471, 7.426, 20.835], [1.246, 6.093, 16.375], [0.424, 0.005, 12.723], [4.913, 3.929, 21.035], [2.661, 7.149, 15.73], [7.299, 6.379, 16.787], [6.49, 2.475, 17.032], [7.684, 2.472, 15.652], [2.509, 8.762, 14.826], [2.934, 6.159, 12.066], [2.284, 7.702, 20.419], [6.319, 4.661, 16.781]]}, "structure_after_r2SCAN": {"cell_angstrom": [10.5, 10.5, 30.0], "elements": "Si O O Si O O Si O O O O O O O O O O O Si Si O Si O O O O Si Si O O Si O O Si Si O Si O Si Si O O O O Si Si O O O O O O O Si Si O O O Si Si Si O O Si O O O Si O O O Si O Hf Hf O Hf O O O Hf O O Hf O O O O O O Hf Hf Hf O O O O Hf O Hf Hf O O Hf Hf O O Hf O Hf Hf O Hf O Hf O Hf O O O O O Hf O O Hf O O O Hf O O O O O O O O O O O Hf O Hf Ti O Ti O Ti Ti O O O O Ti O O Ti O O Ti O Ti Ti O O O O O O O O Ti Ti Ti O O O O O", "tags": "110110010111001001101111011001000100010100000111100100100011011010001010111222122112212221121211222211121221122221121111221122121121211221221112111111111111111111111111111111111111", "positions_angstrom": [[5.266, 9.57, 10.932], [3.472, 6.88, 9.643], [6.627, 9.704, 5.406], [8.271, 2.179, 14.167], [7.438, 6.336, 12.333], [6.718, 4.893, 7.6], [4.509, 2.993, 8.313], [5.882, 2.934, 9.164], [7.6, 8.615, 7.698], [10.015, 3.132, 10.682], [5.329, 5.691, 11.016], [6.554, 9.55, 9.971], [5.556, 5.339, 5.263], [1.045, 4.351, 5.924], [4.042, 10.01, 9.964], [8.348, 3.036, 8.264], [1.243, 9.675, 5.537], [7.566, 4.639, 10.215], [0.773, 2.634, 14.54], [0.204, 8.68, 6.314], [4.772, 8.162, 11.559], [6.341, 10.24, 13.518], [2.105, 1.762, 14.77], [0.585, 7.466, 10.324], [4.457, 6.346, 7.383], [7.567, 0.809, 13.703], [4.103, 6.746, 11.125], [7.862, 9.688, 6.483], [9.864, 2.401, 6.227], [1.411, 4.805, 10.331], [4.021, 10.445, 8.423], [7.293, 3.114, 5.815], [2.915, 6.08, 5.29], [0.958, 3.306, 9.89], [3.371, 5.82, 8.445], [4.822, 3.277, 6.734], [7.117, 3.914, 8.844], [1.16, 9.952, 10.134], [1.555, 5.878, 6.179], [6.918, 5.971, 10.864], [3.652, 4.265, 8.863], [3.831, 10.454, 5.302], [1.917, 5.953, 7.761], [3.85, 1.557, 8.512], [6.113, 4.17, 6.262], [9.881, 3.77, 12.166], [7.295, 7.112, 9.8], [9.152, 8.202, 13.033], [5.089, 10.352, 14.603], [1.891, 1.73, 6.156], [5.171, 9.845, 7.441], [1.856, 2.155, 10.608], [8.015, 0.734, 6.972], [0.844, 2.901, 6.66], [7.776, 7.464, 13.428], [9.223, 9.119, 5.805], [2.683, 10.059, 7.587], [0.941, 3.118, 8.273], [0.177, 8.827, 9.53], [7.663, 8.596, 9.311], [2.395, 0.167, 6.101], [4.308, 6.062, 18.888], [6.718, 8.687, 13.428], [8.362, 2.306, 6.793], [10.085, 5.361, 12.199], [4.749, 7.971, 5.384], [0.517, 7.113, 5.922], [4.431, 6.442, 5.768], [9.105, 9.081, 9.85], [0.293, 8.938, 7.921], [8.566, 3.17, 12.926], [5.069, 9.499, 5.842], [8.454, 7.849, 17.175], [5.483, 2.669, 20.227], [8.31, 0.833, 19.173], [2.975, 9.694, 22.634], [4.093, 7.946, 22.923], [5.458, 0.943, 24.395], [1.435, 3.41, 18.497], [2.974, 6.199, 22.634], [4.09, 0.945, 22.92], [2.906, 4.651, 17.096], [6.791, 1.103, 20.38], [6.756, 9.688, 24.024], [2.975, 2.697, 22.632], [4.324, 7.95, 20.739], [8.226, 6.192, 22.635], [5.502, 2.689, 22.437], [7.9, 0.939, 24.446], [5.646, 7.823, 16.632], [8.355, 7.929, 19.221], [1.508, 9.693, 24.028], [0.614, 2.729, 20.339], [2.651, 4.447, 24.447], [1.109, 7.412, 13.526], [7.182, 6.195, 18.667], [7.9, 4.437, 24.444], [4.09, 4.448, 22.92], [7.905, 7.941, 24.452], [6.753, 2.688, 24.021], [3.221, 7.784, 18.774], [4.448, 9.427, 18.6], [2.82, 7.912, 16.848], [1.505, 2.695, 24.023], [0.55, 6.261, 20.368], [0.209, 4.445, 24.396], [8.227, 9.688, 22.634], [0.488, 9.827, 20.369], [9.513, 2.56, 19.024], [9.344, 7.94, 22.926], [9.34, 4.44, 22.921], [0.256, 9.684, 22.443], [6.755, 6.189, 24.024], [3.533, 6.151, 14.784], [5.57, 9.729, 20.293], [2.657, 7.947, 24.454], [2.718, 2.318, 16.949], [7.235, 9.801, 15.872], [6.949, 3.121, 18.45], [6.866, 4.436, 20.552], [5.504, 9.687, 22.439], [5.463, 7.941, 24.397], [5.311, 9.928, 16.727], [9.515, 0.818, 20.832], [5.459, 4.443, 24.395], [1.505, 6.196, 24.026], [4.012, 2.905, 18.679], [0.252, 2.689, 22.439], [4.451, 3.109, 15.797], [8.39, 4.502, 19.128], [5.503, 6.19, 22.438], [3.1, 0.339, 12.614], [0.253, 6.189, 22.441], [1.765, 4.473, 20.678], [9.648, 9.655, 18.799], [2.651, 0.946, 24.445], [8.225, 2.688, 22.631], [9.68, 7.923, 20.821], [0.214, 7.94, 24.402], [0.209, 0.945, 24.396], [4.405, 0.936, 20.795], [5.76, 6.166, 20.342], [1.786, 6.034, 18.715], [9.341, 0.939, 22.921], [3.051, 4.519, 19.227], [1.525, 0.975, 20.19], [10.054, 2.349, 17.09], [5.96, 1.223, 17.237], [0.733, 5.129, 17.256], [1.694, 0.55, 11.453], [7.666, 6.722, 14.868], [3.548, 0.531, 16.461], [9.505, 4.278, 17.249], [9.672, 4.478, 20.757], [4.253, 4.97, 15.946], [0.974, 3.542, 15.9], [7.11, 9.643, 18.78], [3.166, 10.699, 14.423], [9.743, 6.196, 18.874], [9.781, 1.981, 14.912], [0.15, 8.986, 13.644], [5.672, 10.609, 12.092], [8.807, 9.622, 16.577], [1.107, 6.194, 11.495], [0.673, 3.24, 13.084], [0.949, 1.294, 17.222], [8.758, 1.025, 17.157], [10.059, 9.424, 15.332], [6.85, 7.903, 20.578], [0.808, 6.358, 16.044], [0.427, 0.057, 12.688], [4.322, 4.411, 20.758], [2.196, 7.343, 15.181], [6.986, 6.737, 16.56], [6.207, 2.891, 16.703], [7.386, 2.871, 15.326], [2.228, 9.239, 14.671], [2.894, 6.281, 12.06], [1.631, 8.179, 20.003], [5.983, 5.024, 16.553]]}, "run_times": ["melt and quench of 2 cells with the learned potential PET-MAD, 64 runs (180 atoms): 2,387 to 5,662 s each on 4 vCPUs (AMD EPYC, Intel Xeon).", "r²SCAN relaxation, 128 runs (180 atoms): 97 to 650 s each on 16 vCPUs (AMD EPYC, Intel Xeon).", "HSE06 single point, 4 runs (180 atoms): 464 to 600 s each on 16 vCPUs (AMD EPYC)."]}